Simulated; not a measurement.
{"formula": "Cs2CrO4", "space_group": "Pnma", "property": "relaxed structure and ground state", "method": {"name": "MS2", "program": "VASP 6.6.1", "in_general": "The crystal is relaxed with density functional theory in VASP, a plane-wave PAW code, using MS2, a meta-GGA functional, with spin. DFT starts from a learned potential's guess (PET-MAD or PET-OMat) where that lies near the starting structure, and from the starting structure too where the guess goes far. A few collinear magnetic orders are tried wherever a moment survives, and the relaxation keeps the starting symmetry unless such an order lowers it. All this is at 0 K, for perfectly ordered crystals, without zero-point energy, spin–orbit coupling, a Hubbard U or long-range dispersion forces. VASP gives the energies, forces and stresses, and our own optimiser moves the atoms and the cell, with the stress corrected for the finite cutoff. In our tests, runs on one structure settled in states up to 0.17 eV per atom apart, and volumes were up to 8% too small."}, "structure": {"cell": {"a": 8.469, "b": 6.296, "c": 11.24}, "sites": [["Cs", "4c", 0.0145, 0.25, 0.1938], ["Cs", "4c", 0.3321, 0.25, 0.9114], ["Cr", "4c", 0.265, 0.25, 0.5799], ["O", "4c", 0.2076, 0.25, 0.4396], ["O", "4c", 0.4585, 0.25, 0.587], ["O", "8d", 0.1954, 0.0359, 0.6457]], "relaxed_in": "MS2", "starting_structure": "a measured one from the Crystallography Open Database", "before_relaxation": {"space_group": "Pnma", "cell": {"a": 8.363, "b": 6.226, "c": 11.135}, "sites": [["Cs", "4c", 0.019, 0.25, 0.2], ["Cs", "4c", 0.322, 0.25, 0.917], ["Cr", "4c", 0.242, 0.25, 0.583], ["O", "4c", 0.178, 0.25, 0.447], ["O", "4c", 0.433, 0.25, 0.583], ["O", "8d", 0.178, 0.039, 0.65]]}}, "values": {"volume_Å3_per_atom": 21.4, "density_g_per_cm3": 4.23, "formation_energy_eV_per_atom": -2.048, "band_gap_eV": 3.47, "least_direct_gap_eV": 3.48, "magnetic_order": "none"}, "measured": ["Measured at an unlisted temperature: a = 8.363 Å, b = 6.226 Å and c = 11.135 Å (Miller, Zeitschrift für Kristallographie, 1938; COD 1010443). Cells that old were often given in kX units, and so may be 0.2% too short. The relaxed volume is 3.4% larger. In the measured cell, the relaxed fractional coordinates put every atom within 0.27 Å of its measured place."], "notes_on_the_results": {"notes": ["Relaxed Cs₂CrO₄: space group Pnma, 28 atoms in the primitive cell, 21.40 Å³ per atom, 4.23 g/cm³", "Neighbours: Cs1 has 9 O at 3.00 to 3.38 Å. Cs2 has 11 O at 3.16 to 3.80 Å and 4 Cr (1 at 3.67, 2 at 3.76 and 1 at 3.77 Å) [2 more O at 4.46 Å]. Cr has 4 O (1 at 1.64 and 3 at 1.65 Å) [CrO₄ tetrahedron]. O1 has 1 Cr at 1.65 Å and 5 Cs at 3.00 to 3.59 Å. O2 has 1 Cr at 1.64 Å and 5 Cs (4 at 3.16 to 3.38 and 1 at 3.80 Å). O3 has 1 Cr at 1.65 Å and 5 Cs at 3.09 to 3.48 Å.", "DFT ends in this structure both from the starting structure and from a learned potential's guess.", "Formation energy: −2.048 eV per atom, from bcc Cs (space group Im-3m), antiferromagnetic bcc Cr (space group Im-3m) and O₂ molecules.", "Magnetism: no moments survive from a start with parallel spins.", "Band gap (MS2): 3.47 eV, indirect, from a point near k = (0, 0.3, 0) to Γ. At their nearest, the two edges' k-points lie 0.30 Å⁻¹ apart. The least direct gap is 3.48 eV, at Γ. Here k is in the reciprocal axes of the conventional cell."]}, "run_times": {"this_calculation": ["The learned potential PET-OMat, first guess at the structure, which DFT may not use (28 atoms): 9 s on 4 vCPUs (AMD EPYC).", "VASP, MS2 single point, 3 runs (28 atoms): from 10 min to 21 min (both of those: 12 k-points, spin-polarised, light settings) on 16 vCPUs (AMD EPYC), summing to 50 min.", "The learned potential PET-OMat, finite-difference Hessian to precondition DFT's relaxation, 2 runs (28 atoms): 11 to 13 s each on 4 vCPUs (AMD EPYC).", "VASP, MS2 relaxation, 2 runs (28 atoms): 17 min (12 k-points, 3 steps) and 36 min (8 k-points, 5 steps) on 16 vCPUs (AMD EPYC).", "VASP, MS2 single point with band energies (28 atoms, 16 k-points, bands at 81 k-points): 65 min on 16 vCPUs (AMD EPYC).", "Together these used 45 vCPU-hours."]}}